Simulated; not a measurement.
{"formula": "SrVO3", "space_group": "I4/mcm", "property": "electric field gradients and quadrupole couplings", "method": {"name": "r²SCAN+U (U = 1 eV on V)", "program": "dft", "known_error": "In our tests on 74 crystals, none a known magnet or with a U, 83 quadrupole couplings lay typically 10% from the measured ones, but small ones can be far off, and in four salts with nearly degenerate d orbitals Fe's Mössbauer splittings were mostly 1.6 to 3 times too large."}, "notes": ["The gradients are for atoms at rest. Vzz is the tensor's principal value of largest size. A coupling is the size of eQVzz/h, for the isotope's tabulated quadrupole moment Q (Stone, IAEA, INDC(NDS)-0833, 2021). A site's number counts its element's sites in the structure's order.", "The gradients are those of the magnetic state, whose order, uneven filling of the orbitals or slight distortion can give a site a gradient or an asymmetry that the structure's symmetry forbids. Where it makes a site's atoms differ, the largest is given. An NQR line leaves out the hyperfine field of that order, which would split it.", "The remaining notes are on the crystal's structure and ground state.", "r²SCAN+U can choose the wrong magnetic order, or give one to a crystal that really has none.", "A U can give moments to a compound with one d electron that really has none, as it does the metal SrVO₃, and VO₂, whose ions really pair.", "With a U, an order of the d orbitals can distort a crystal far more than it really does."], "caution": "The crystal's structure or ground state is in some doubt; see the notes after the results.", "values": {"sites": {"Sr": {"Vzz_1e21_V_per_m2": 1.69, "asymmetry": 0.0, "isotope": "87Sr", "quadrupole_coupling_size_MHz": 12.4, "highest_NQR_line_MHz": 2.07}, "V": {"Vzz_1e21_V_per_m2": -3.05, "asymmetry": 0.77, "Vzz_axis": "along c (towards a neighbouring O)", "isotope": "51V", "quadrupole_coupling_size_MHz": 3.84, "highest_NQR_line_MHz": 0.771}, "O1": {"Vzz_1e21_V_per_m2": 5.48, "asymmetry": 0.0, "isotope": "17O", "quadrupole_coupling_size_MHz": 3.39, "highest_NQR_line_MHz": 1.02}, "O2": {"Vzz_1e21_V_per_m2": 3.18, "asymmetry": 0.57, "isotope": "17O", "quadrupole_coupling_size_MHz": 1.97, "highest_NQR_line_MHz": 0.56}}}, "structure": {"cell": {"a": 5.403, "c": 7.871}, "sites": [["Sr", "4a", 0, 0, 0.25], ["V", "4d", 0, 0.5, 0], ["O", "4b", 0, 0.5, 0.25], ["O", "8h", 0.2416, 0.7416, 0]], "relaxed_in": "r²SCAN+U (U = 1 eV on V)", "starting_structure": "a calculated one from the Open Quantum Materials Database"}, "ground_state": {"method": "r²SCAN+U", "program": "dft", "energy_above_hull_meV_per_atom": 0, "magnetic_order": "antiferromagnetic"}, "notes_on_the_results": {"notes": ["By Löwdin's projections, V's d orbitals hold 3.19 electrons, and dxy + dx²−y² − (dxz + dyz)/2 − dz² is −0.34, with z along the axis of Vzz. These counts move charge from anions to cations, so they compare only between sites with like neighbours, and to about 0.03 electron. A positive imbalance makes Vzz more positive, but uneven p orbitals, which aren't counted, often outweigh it.", "The remaining notes are on the crystal's structure and ground state.", "The crystal's relaxation began in space group C2/m with 10 atoms in the primitive cell, and ended within 0.03 Å of the higher symmetry of space group I4/mcm.", "The electrons with a U may settle in several states, and this is the lowest that a search found in this cell."]}, "run_times": {"this_property": ["r²SCAN+U single point with electric field gradients, 2 runs (20 atoms, spin-polarised): 49 s (405 k-points) and 1.7 min (784 k-points) on 16 vCPUs (AMD EPYC).", "r²SCAN+U single point (20 atoms, 450 k-points, spin-polarised): 2.3 min on 16 vCPUs (AMD EPYC).", "Together these used 77 vCPU-minutes."]}}